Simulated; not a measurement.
{"formula": "K3MnO4", "space_group": "I-42m", "property": "refractive index and optical absorption", "method": {"name": "r²SCAN+U by independent particles, moved to HSE06's gap, without excitons, local fields, phonons or spin–orbit coupling", "program": "dft", "known_error": "We have no test on magnets, and in our tests on 54 other crystals with direct gaps over 1.2 eV, it missed the refractive index measured below the gap by 3% on average."}, "notes": ["In a magnet one shift for all transitions is crude, and those within an ion's own shell, which colour many such crystals, are missing.", "The onsets share the error of HSE06's gap. In our tests on 44 magnetic insulators of 3d metals, HSE06 missed the measured gap, mostly an edge of absorption, by 0.7 eV on average, and was usually too wide.", "The remaining notes are on the crystal's structure and ground state.", "A real form can lie above another if it is made at high pressure or temperature. DFT can also misrank two forms, as r²SCAN puts rutile above anatase, and hcp Co above bcc.", "In our tests on oxides, the gap in r²SCAN with a U missed measured ones by 0.5 eV on average, and was about as often too wide as too narrow.", "r²SCAN+U can choose the wrong magnetic order, or give one to a crystal that really has none."], "caution": "The crystal's structure or ground state is in some doubt; see the notes after the results.", "values": {"refractive_index_at_long_wavelengths": 1.72, "electronic_permittivity": 2.95, "refractive_index_at_589_nm": 1.76, "refractive_index_at_589_nm_by_polarisation": {"across c": 1.76, "along c": 1.75}, "birefringence_at_long_wavelengths": 0.008, "birefringence_at_589_nm": 0.01, "abbe_number": 23, "onset_of_direct_absorption_at_1_per_μm_eV": 3.91, "onset_above_band_gap_eV": 0.11, "onset_of_direct_absorption_at_10_per_μm_eV": 3.94, "direct_absorption_at_589_nm_per_μm": 0, "efficiency_of_an_ideal_solar_cell_0.5_μm_thick_by_direct_absorption_percent": 0.1}, "structure": {"cell": {"a": 6.497, "c": 6.925}, "sites": [["K", "2a", 0, 0, 0], ["K", "4d", 0, 0.5, 0.25], ["Mn", "2b", 0, 0, 0.5], ["O", "8i", 0.1516, 0.1516, 0.3599]], "relaxed_in": "r²SCAN+U (U = 1.7 eV on Mn)", "starting_structure": "a calculated one from the Materials Project"}, "ground_state": {"method": "r²SCAN+U", "program": "dft", "energy_above_hull_meV_per_atom": 67, "magnetic_order": "antiferromagnetic"}, "notes_on_the_results": {"notes": ["Every transition is moved up by 1.47 eV, which makes the least direct gap 3.91 eV, as in HSE06. The band gap in HSE06 is 3.80 eV, and without phonons nothing is absorbed between the two.", "The transition across r²SCAN+U's least direct gap is weak: its Kane energy 2|p|²/m is 0.22 eV, as a mean over polarisations (0.33 across c and 0.00 along c). That is summed over the 2 transitions within about 0.03 eV of the lowest. The first transition at that point whose mean Kane energy is 1 eV or more lies 2.74 eV higher. But absorption is strong just above that gap, so the transition across the least direct gap doesn't describe the edge.", "Some polarisation reaches 1 per μm at 3.91 eV, and at 4.04 eV all of them do, a spread of 0.13 eV. By axis, it is first reached at 3.91 eV across c and 4.04 eV along c.", "Up to 11 eV, the mean ε₂, smoothed, has 7 peaks, of which the lowest in energy and the most prominent are 1.4 at 4.1 eV, 3.3 at 6.7 eV, 6.5 at 7.5 eV and 5.6 at 8.5 eV.", "The remaining notes are on the crystal's structure and ground state.", "The crystal lies 67 meV per atom above another structure of this formula, one built by analogy with a form of K₃CrO₄, in space group Pnma."]}, "run_times": {"this_property": ["HSE06 single point with band energies (16 atoms, 32 k-points, bands at 2 k-points, spin-polarised): 49 s on 16 vCPUs (AMD EPYC).", "r²SCAN+U single point with independent-particle optics, 2 runs (16 atoms, 128 k-points, spin-polarised): 70 s (1 k-point for the optics, 36 empty bands) and 15 min (68 empty bands) on 4 vCPUs (AMD EPYC).", "Together these used 78 vCPU-minutes."]}}